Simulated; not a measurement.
{"formula": "AgCu2InF8", "space_group": "I-4", "property": "surface energy and band edges", "of": {"face": "(1 0 5)", "terminations": ["F, with Cu at 0.08 Å beneath it as cut", "CuF, with F at 0.16 Å beneath it as cut"]}, "method": {"name": "r²SCAN on a slab", "program": "dft"}, "notes": ["The cut breaks 6.4 Ag–F (2.39 to 2.57 Å), 6.4 In–F (2.14 to 2.26 Å) and 2.6 Cu–F (1.90 Å) bonds per nm², for the two new faces together.", "The slab's two sides differ, so its energy and stress are their means, and any pair of numbers is in the order of the terminations.", "The slab is bare and stoichiometric. A learned potential (PET-OMat) chose its cut and starting positions, from which r²SCAN relaxed it, with its middle held.", "The remaining notes are on the crystal's structure and ground state.", "r²SCAN can choose the wrong magnetic order, or give one to a crystal that really has none."], "caution": "Some of these results are doubtful; see the notes after them.", "values": {"mean_surface_energy_J_per_m2": null, "ionisation_energy_eV": null, "electron_affinity_eV": null}, "structure": {"cell": {"a": 5.406, "c": 10.274}, "sites": [["Ag", "2a", 0, 0, 0], ["Cu", "2b", 0, 0, 0.5], ["Cu", "2c", 0, 0.5, 0.25], ["In", "2d", 0, 0.5, 0.75], ["F", "8g", 0.1277, 0.3004, 0.5689], ["F", "8g", 0.1917, 0.7744, 0.1952]], "relaxed_in": "r²SCAN", "starting_structure": "a calculated one from the Alexandria database", "slab": {"atoms": 108, "thickness_A": 17.3, "surface_cell": {"a": 5.41, "b": 14.71, "gamma": 100.6}}}, "ground_state": {"method": "r²SCAN", "program": "dft", "energy_above_hull_meV_per_atom": 87, "magnetic_order": "ferromagnetic", "kind_of_order_is_decided_in_this_method": false}, "notes_on_the_results": {"notes": ["More than 3.5 Å below the face, neighbouring atoms move 1.3 Å against each other as the slab relaxes, so it may no longer be a piece of this crystal. So its figures are unreliable, and none is given as a value.", "The remaining notes are on the crystal's structure and ground state.", "The magnetic order is undecided, since the lowest states are too close to rank with confidence.", "Without a U, the gap in r²SCAN of a compound with moments on an open d shell can be several times too narrow."], "on_the_method": {"known_error": "None applies, since it gives no value."}}, "run_times": {"this_property": ["The learned potential PET-OMat, first guess at the structure, which DFT may not use (12 atoms): 8 s on 4 vCPUs (AMD EPYC).", "The learned potential PET-OMat, screening and relaxations of candidate slabs, 4 runs (at most 96 atoms): from 1.7 min (1 face) to 8.4 min (12 faces) on 16 vCPUs (AMD EPYC), summing to 15 min.", "r²SCAN single point, 31 runs (spin-polarised): from 23 s (12 atoms, 216 k-points) to 31 min (120 atoms, 50 k-points, cell with vacuum) on 16 vCPUs, summing to 4.3 h.", "r²SCAN single point, 3 runs (12 atoms, spin-polarised): from 69 s (220 k-points) to 74 s (252 k-points) on 4 vCPUs (Intel Xeon), summing to 3.5 min.", "r²SCAN single point (144 atoms, 40 k-points, spin-polarised, cell with vacuum): 22 min on 32 vCPUs (Intel Xeon).", "r²SCAN relaxation in a fixed cell, 12 runs (spin-polarised, cell with vacuum): from 99 s (48 atoms, 12 k-points, 7 steps) to 29 min (108 atoms, 21 k-points, 14 steps) on 16 vCPUs, summing to 1.7 h.", "r²SCAN relaxation in a fixed cell (120 atoms, 28 k-points, spin-polarised, cell with vacuum, 14 steps): 47 min on 32 vCPUs (Intel Xeon).", "r²SCAN single point with band energies, 3 runs (spin-polarised, cell with vacuum): from 4.9 min (72 atoms, 20 k-points, bands at 20 k-points) to 44 min (120 atoms, 50 k-points, bands at 22 k-points) on 16 vCPUs (Intel Xeon), summing to 69 min.", "r²SCAN single point with band energies, 2 runs (12 atoms, bands at 1 k-point, spin-polarised): 11 s (4×4×4 k-mesh) and 18 s (128 k-points) on 4 vCPUs (Intel Xeon).", "HSE06 single point with band energies (12 atoms, 4×4×4 k-mesh, bands at 3 k-points, spin-polarised): 54 s on 16 vCPUs (AMD EPYC).", "Together these used 156 vCPU-hours.", "These runs were for 7 cuts of its faces together."]}}